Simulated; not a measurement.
{"formula": "TlAc3O6", "space_group": "Cmc2_1", "property": "relaxed structure and formation energy", "method": {"name": "r²SCAN", "program": "dft", "known_error": "On oxides and halides in our tests, it missed measured formation enthalpies by 0.07 eV per atom and volumes by 1% on average."}, "notes": ["The values with spin–orbit coupling rest on a further run, with no atom moved. All the others leave it out.", "The hull is built from a list of measured and predicted phases of these elements, in the same method. Most of those were relaxed by a learned potential and then loosely by DFT, which in a few left the potential's cell as it was.", "Without spin–orbit coupling, which lowers free atoms of Tl, Pb, Bi and Po, the cohesive energy is too high.", "A label such as Ac1 counts that element's sites, in the structure's order.", "The formation energy is relative to hcp Tl, fcc Ac and O₂ molecules.", "Our list of phases has no other structure of this formula, so none was compared.", "Actinium has no stable isotope, so this crystal is radioactive.", "The gap in r²SCAN is typically 20 to 30% too narrow, by our tests.", "With spin–orbit coupling a gap in r²SCAN is usually too narrow, so it needn't be nearer the real one than the gap without."], "structure": {"cell": {"a": 9.831, "b": 12.345, "c": 6.052}, "sites": [["Tl", "4a", 0, 0.1811, 0], ["Ac", "4a", 0, 0.3964, 0.4351], ["Ac", "8b", 0.1972, 0.1079, 0.4777], ["O", "4a", 0, 0.0295, 0.1796], ["O", "4a", 0, 0.2186, 0.6606], ["O", "8b", 0.159, 0.4872, 0.7087], ["O", "8b", 0.1588, 0.2629, 0.1959]], "relaxed_in": "r²SCAN", "before_relaxation": {"source": "a calculated one from the Alexandria database", "space_group": "Cmc2_1", "cell": {"a": 9.89, "b": 12.414, "c": 6.075}, "sites": [["Tl", "4a", 0, 0.1829, 0], ["Ac", "4a", 0, 0.3969, 0.4347], ["Ac", "8b", 0.1974, 0.1079, 0.4768], ["O", "4a", 0, 0.0295, 0.1796], ["O", "4a", 0, 0.218, 0.6557], ["O", "8b", 0.1587, 0.4872, 0.7081], ["O", "8b", 0.16, 0.2641, 0.1976]]}}, "values": {"formation_energy_eV_per_atom": -2.934, "energy_above_hull_meV_per_atom": 0, "cohesive_energy_eV_per_atom": 5.9, "band_gap_eV": 1.98, "gap_is_direct": false, "least_direct_gap_eV": 2.1, "density_g_per_cm3": 8.87, "volume_Å3_per_atom": 18.36, "magnetic_order": "none", "formation_energy_with_spin_orbit_eV_per_atom": -2.926, "band_gap_with_spin_orbit_eV": 1.85, "least_direct_gap_with_spin_orbit_eV": 1.94, "dimensions_of_bonding": 3, "is_polar": true, "nearest_neighbours_Å": {"Tl–O": 2.11, "Ac–O": 2.46}, "neighbours": {"Tl": "4 O (1 at 2.11, 1 at 2.16 and 2 at 2.20 Å) [TlO₄, with angles of 90, 97, 115 and 133°]", "Ac1": "7 O at 2.53 to 2.69 Å", "Ac2": "7 O at 2.46 to 2.85 Å", "O1": "1 Tl at 2.16 Å and 4 Ac (2 at 2.82 and 2 at 2.85 Å)", "O2 and O4": "1 Tl at 2.11 to 2.20 Å and 3 Ac at 2.51 to 2.69 Å", "O3": "4 Ac at 2.46 to 2.54 Å"}, "shortest_distances_of_other_pairs_Å": {"Tl–Ac": 3.6, "Ac–Ac": 3.88}, "lowest_mixture_of_other_formulas": [{"formula": "Ac2O3", "space_group": "P-3m1", "share_of_atoms": 0.5, "formation_energy_eV_per_atom": -3.6, "structure_is_from": "the Materials Project"}, {"formula": "TlAcO3", "space_group": "Pnma", "share_of_atoms": 0.5, "formation_energy_eV_per_atom": -2.224, "structure_is_from": "OQMD"}], "energy_above_that_mixture_meV_per_atom": -22}, "notes_on_the_results": {"notes": ["DFT reaches this structure both by itself and after a learned potential has taken the relaxation's first steps. No distortion of lower symmetry was looked for, except any that an order of spins or orbitals brings, so the crystal may be unstable against one.", "Through its 4 O, Tl shares edges with 3 Ac, and corners with 7 Ac. Through its 7 O, Ac1 shares edges with 1 Tl and 8 Ac, and corners with 1 Tl and 2 Ac. Through its 7 O, Ac2 shares a face with 1 Ac, edges with 1 Tl and 5 Ac, and corners with 3 Tl and 5 Ac.", "No moments survive from a start with parallel spins.", "The band gap is indirect, from a point near k = (0, 0.54, 0) to Γ. At their nearest, the two edges' k-points lie 0.28 Å⁻¹ apart. The least direct gap lies at a point near k = (0, 0.11, 0). Here k is in the reciprocal axes of the conventional cell."]}, "run_times": {"relaxation_and_ground_state": ["The learned potential PET-MAD, first guess at the structure, which DFT may not use (20 atoms): 18 s on 4 vCPUs (Intel Xeon).", "r²SCAN single point, 4 runs (20 atoms): from 29 s (16 k-points) to 2.5 min (32 k-points, spin-polarised) on 4 vCPUs, summing to 5.1 min.", "r²SCAN relaxation, 2 runs (20 atoms): 3.9 min (32 k-points, 10 steps) and 4.7 min (16 k-points, 6 steps) on 4 vCPUs.", "r²SCAN single point with band energies, 3 runs (20 atoms, 32 k-points): from 31 s (bands at 11 k-points) to 2.3 min (bands at 56 k-points) on 4 vCPUs, summing to 4.2 min.", "r²SCAN+SOC single point with band energies (20 atoms, 16 k-points, bands at 12 k-points): 4.5 min on 4 vCPUs (AMD EPYC 9R45).", "r²SCAN+SOC single point with band energies (20 atoms, 16 k-points, with a search for the band edges over many further k-points): 8.0 min on 16 vCPUs (AMD EPYC).", "Together these used 3.6 vCPU-hours."]}}